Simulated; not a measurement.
{"formula": "BaAgCuBr5", "space_group": "C2/c", "property": "relaxed structure and formation energy", "method": {"name": "r²SCAN+rVV10", "program": "dft"}, "notes": ["The hull is built from a list of measured and predicted phases of these elements, in the same method. Most of those were relaxed by a learned potential and then loosely by DFT, which in a few left the potential's cell as it was.", "In our tests the cohesive energies of 22 transition metals missed by 0.4 eV per atom on average, and a compound carries its elements' errors in proportion.", "The states at the Fermi level are averaged over about 0.1 eV.", "A label such as Br1 counts that element's sites, in the structure's order.", "Our list of phases has no other structure of this formula, so none was compared.", "r²SCAN binds monovalent Cu in halides too weakly against divalent Cu and the metal, by 0.3 to 0.5 eV for each Cu atom in our tests against measurement. So it makes the real CuCl, CuBr and CuI unstable, and halides with less Cu too stable.", "Without a U, r²SCAN+rVV10 can turn an insulating oxide or halide with moments into a metal.", "r²SCAN+rVV10 can give a metal moments that are too large, or that the real one lacks, and can choose the wrong order."], "structure": {"cell": {"a": 8.672, "b": 12.801, "c": 9.307, "beta": 111.46}, "sites": [["Ag", "4a", 0, 0, 0], ["Ba", "4e", 0, 0.3412, 0.25], ["Cu", "4e", 0, 0.6624, 0.25], ["Br", "4e", 0, 0.0867, 0.25], ["Br", "8f", 0.1029, 0.2211, 0.604], ["Br", "8f", 0.1719, 0.4478, 0.9545]], "relaxed_in": "r²SCAN+rVV10", "before_relaxation": {"source": "a calculated one from the Alexandria database", "space_group": "C2/c", "cell": {"a": 8.717, "b": 13.188, "c": 9.751, "beta": 112.18}, "sites": [["Ag", "4a", 0, 0, 0], ["Ba", "4e", 0, 0.3263, 0.25], ["Cu", "4e", 0, 0.6569, 0.25], ["Br", "4e", 0, 0.0769, 0.25], ["Br", "8f", 0.0909, 0.2295, 0.5972], ["Br", "8f", 0.1718, 0.461, 0.936]]}}, "values": {"formation_energy_eV_per_atom": -1.16, "energy_above_hull_meV_per_atom": 65, "cohesive_energy_eV_per_atom": 3.28, "band_gap_eV": 0.0, "states_at_fermi_level_per_eV_per_atom": 0.31, "unenhanced_sommerfeld_coefficient_mJ_per_K2_per_mol_of_atoms": 0.73, "density_g_per_cm3": 4.89, "volume_Å3_per_atom": 30.05, "magnetic_order": "antiferromagnetic", "kind_of_order_is_decided_in_this_method": true, "net_moment_μB_per_formula_unit": 0.0, "dimensions_of_bonding": 3, "is_polar": false, "nearest_neighbours_Å": {"Cu–Br": 2.4, "Ag–Br": 2.58, "Ba–Br": 3.26}, "neighbours": {"Ag": "6 Br (2 at 2.58, 2 at 2.80 and 2 at 3.02 Å) [AgBr₆ octahedron, uneven bonds, angles 78 to 102°]", "Ba": "9 Br at 3.26 to 3.83 Å", "Cu": "4 Br at 2.40 Å [CuBr₄ tetrahedron, angles 100 to 124°]", "Br1": "2 Ag at 2.58 Å (129° apart) and 1 Ba at 3.26 Å", "Br2": "1 Cu at 2.40 Å, 1 Ag at 3.02 Å and 2 Ba at 3.30 and 3.44 Å", "Br3": "1 Cu at 2.40 Å, 1 Ag at 2.80 Å (Cu–Br–Ag 124°) and 2 Ba at 3.33 and 3.83 Å"}, "lowest_mixture_of_other_formulas": [{"formula": "BaBr2", "space_group": "Pnma", "share_of_atoms": 0.375, "formation_energy_eV_per_atom": -2.556, "structure_is_from": "the Materials Project"}, {"formula": "CuBr2", "space_group": "C2/m", "share_of_atoms": 0.375, "formation_energy_eV_per_atom": -0.422, "structure_is_from": "the Materials Project"}, {"formula": "AgBr", "space_group": "Fm-3m", "share_of_atoms": 0.25, "formation_energy_eV_per_atom": -0.436, "structure_is_from": "the Materials Project"}], "energy_above_that_mixture_meV_per_atom": 65}, "notes_on_the_results": {"notes": ["DFT reaches this structure both by itself and after a learned potential has taken the relaxation's first steps. No distortion of lower symmetry was looked for, except any that an order of spins or orbitals brings, so the crystal may be unstable against one.", "Through its 6 Br, Ag shares edges with 4 Ba, and corners with 2 Ag (Ag–Br–Ag 129°), 2 Ba and 4 Cu. Through its 9 Br, Ba shares edges with 4 Ag, 4 Ba and 3 Cu, and corners with 2 Ag and 2 Cu. Through its 4 Br, Cu shares edges with 3 Ba, and corners with 4 Ag and 2 Ba.", "The formation energy is relative to fcc Ag, bcc Ba, fcc Cu and solid Br₂."], "on_the_method": {"known_error": "On compounds with a large volume per atom in our tests, it missed measured formation enthalpies by 0.06 eV per atom and volumes by 1.7% on average. Its competing phases and elements may have used any of our builds. Put on one zero, their energies agreed within 0.13 meV per atom in nine of ten, but about one magnetic run in fifty ended in another state."}}, "run_times": {"relaxation_and_ground_state": ["The learned potential PET-MAD, first guess at the structure, which DFT may not use (16 atoms): 10 s on 4 vCPUs (AMD EPYC).", "r²SCAN+rVV10 single point, 14 runs (spin-polarised): from 10 s (16 atoms, 3×3×3 k-mesh) to 95 s (16 atoms, 192 k-points) on 16 vCPUs (Intel Xeon), summing to 8.0 min.", "r²SCAN+rVV10 single point (16 atoms, 45 k-points, light settings): 19 s on 4 vCPUs (Intel Xeon).", "r²SCAN+rVV10 relaxation, 2 runs (16 atoms, spin-polarised): 44 s (30 k-points, 5 steps) and 1.8 min (84 k-points, 8 steps) on 16 vCPUs (Intel Xeon).", "r²SCAN+rVV10 single point with band energies (16 atoms, 192 k-points, bands at 150 k-points, spin-polarised): 2.8 min on 16 vCPUs (Intel Xeon).", "Together these used 3.6 vCPU-hours."]}}